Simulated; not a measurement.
{"formula": "La2PdAuZn4", "space_group": "Amm2", "property": "Bader charges", "method": {"name": "r²SCAN, with Bader's analysis of the density", "program": "our DFT code", "known_error": "In our tests on over 100 crystals, our DFT code's and VASP's mean charges of an element differed by 0.01 e in the median, and by about 0.3 e at most, in perchlorates, where our DFT code's match a calculation with all the electrons."}, "notes": ["A Bader charge is not an oxidation state: in a salt it's usually smaller, and in an alloy it also counts how the atoms share the space.", "Our own script averages the atoms' charges, and gives any maximum of the density on a bond between two like atoms of a non-metal or metalloid to those atoms.", "Electrons between the atoms, as in an electride, count as an atom's unless the density has a maximum there.", "The values leave out spin–orbit coupling."], "values": {"mean_charges_e": {"La": 1.44, "Pd": -1.05, "Au": -1.23, "Zn": -0.15}, "mean_basin_volumes_Å3": {"La": 22.0, "Pd": 22.5, "Au": 25.0, "Zn": 17.5}}, "structure": {"cell": {"a": 7.049, "b": 4.561, "c": 10.046}, "sites": [["La", "2a", 0, 0, 0], ["La", "2b", 0.5, 0, 0.1669], ["Pd", "2a", 0, 0, 0.2859], ["Au", "2b", 0.5, 0, 0.8728], ["Zn", "4c", 0.1832, 0, 0.7115], ["Zn", "4c", 0.3095, 0, 0.45]], "relaxed_in": "r²SCAN", "starting_structure": "a calculated one from the Open Quantum Materials Database"}, "ground_state": {"method": "r²SCAN", "program": "our DFT code", "energy_above_hull_meV_per_atom": 25, "magnetic_order": "none"}, "run_times": {"this_property": ["Our DFT code, r²SCAN single point with Bader charges (8 atoms, 576 k-points): 64 s on 4 vCPUs (AMD EPYC)."]}}